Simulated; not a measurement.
{"formula": "LaNiAl6", "space_group": "P4/mmm", "property": "optical response and colour of a metal", "method": {"name": "r²SCAN", "program": "dft", "known_error": "In our tests on 21 metals, its reflectance near 633 nm missed the measured one by 4 percentage points in the median, but by 19 to 28 in copper, TiN and AuAl₂, and in an earlier test by 38 in VN."}, "notes": ["The spectrum is that of independent particles, without local fields or spin–orbit coupling. The free electrons' damping isn't calculated, but taken as 0.1 eV. The transitions between bands are smeared by 0.1 eV, and their lifetimes, which would smooth peaks and dips, are left out.", "A reflectance is a flat surface's at normal incidence, and the colour is that of its mirror reflection in daylight. They and ε are means over polarisations. The film is free-standing and has that mean ε, and the sunlight is AM1.5G. The sphere is far smaller than the wavelength, and a value for a range is a mean over photon energy. The dip is the lowest clear local minimum from 390 to 750 nm, and its place is only rough.", "r²SCAN misplaces the f levels of La, so the transitions from or to them are unreliable.", "The lowest plasmon is taken as the first energy at which ε₁ rises through zero with an ε₂ under 2, or under 5 if that zero is sharp. The strongest peak of energy loss can lie far higher. Over 8 eV ε₁ often grazes zero, so the plasmon can be many eV wide, and another zero could have counted. Its energy hasn't been tested against measurement."], "structure": {"cell": {"a": 4.227, "c": 8.319}, "sites": [["La", "1a", 0, 0, 0], ["Ni", "1b", 0, 0, 0.5], ["Al", "2h", 0.5, 0.5, 0.151], ["Al", "4i", 0, 0.5, 0.3421]], "relaxed_in": "r²SCAN", "starting_structure": "a calculated one from the Alexandria database"}, "values": {"unscreened_plasma_energy_of_free_electrons_eV": 4.2, "least_unscreened_plasma_energy_over_polarisations_eV": 3.6, "polarisation_of_plasmon_and_onset": "across c", "lowest_plasmon_eV": 14.55, "interband_onset_eV": null, "reflectance_percent": {"450 nm": 58, "550 nm": 56, "633 nm": 56, "650 nm": 56}, "permittivity_at_633_nm": {"ε1": 2.3, "ε2": 24}, "dip_in_reflectance": {"wavelength_nm": 610, "reflectance_percent": 55}, "interband_ε2": {"0.5 eV": 44, "0.75 eV": 42, "1 eV": 34, "1.25 eV": 30, "1.5 eV": 28, "2 eV": 24, "3 eV": 20, "5 eV": 6.3}, "colour_CIELAB": {"L*": 80, "a*": 1, "b*": -2, "C*": 2}, "sunlight_absorbed_by_an_opaque_piece_percent": 41, "daylight_through_a_10_nm_film_percent": 18, "width_of_hyperbolic_range_eV": 0.0, "absorption_of_a_small_sphere_in_water_um2_per_um3": {"400 to 700 nm": 11, "700 to 1350 nm": 4.7}, "mean_interband_ε2_from_800_to_2500_nm": 35}, "ground_state": {"method": "r²SCAN", "program": "dft", "energy_above_hull_meV_per_atom": 0, "magnetic_order": "none"}, "notes_on_the_results": {"notes": ["The free electrons' plasma energy is 4.20 eV (4.5 across c and 3.6 along c). The plasmon is given for light polarised across c, where the crystal conducts best. That polarisation's ε₁ first rises through zero at 1.25 eV, but with an ε₂ of 28 that is too damped to count as a plasmon. The lowest zero that is sharp, or has little loss, is the plasmon at 14.55 eV.", "For light polarised across c, the ε₂ of the transitions between bands is already over 1 at 0.3 eV, the lowest energy that is looked at, so no onset is given. A clear window, in which it stays under 1 just above the plasmon, is looked for only where the plasmon lies under 5 eV.", "At 633 nm, by axis, ε is 4.4 + 25i across c and −2.0 + 23i along c. Depending on the polarisation, it reflects 55% across c and 57% along c, a contrast of 2 points.", "The absorption of a small sphere of it in water has no strong, clear peak between 0.5 and 5 eV, but rises to 73 μm² per μm³ by 5 eV. The sphere's plasmon needs ε₁ near −3.5 and a small ε₂.", "From 1.48 eV to 2.56 eV, ε₁ is negative for one polarisation and positive for another, and that is the widest of several such stretches. But to count as hyperbolic it has to be larger in size than ε₂ in both, and no such range is 0.05 eV wide. Within that stretch it comes nearest at 1.84 eV, where ε is 4.7 + 26i across c and −3.4 + 25i along c."]}, "run_times": {"this_property": ["r²SCAN single point with independent-particle optics (8 atoms, 384 k-points, 61 empty bands, k·p interpolation between the k-points): 5.9 min on 4 vCPUs (AMD EPYC)."]}}